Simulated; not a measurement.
{"formula": "Sb2S3", "space_group": "Pnma", "property": "point defect", "of": {"defect": "S vacancy", "site": ["S", "4c", 0.2048, 0.25, 0.3092]}, "method": {"name": "HSE06 supercell at one k-point, with the atoms relaxed from where r²SCAN+rVV10 left them after a search in PBEsol, and corrected for its size, with r²SCAN+rVV10's changes of energy in a larger supercell of 120 atoms", "program": "VASP 6.6.1, with our DFT code for the band gap and the permittivities, and pydefect 0.10.1 for the correction", "known_error": "Seven anion vacancies' levels were 0.5 eV from measured ones on average; those tests had no larger supercell and no relaxation in the hybrid."}, "notes": ["An element's sites are numbered in the order in which the structure lists them.", "The remaining notes are on the crystal's structure and ground state.", "The gap in r²SCAN+rVV10 is typically 20 to 30% too narrow, by our tests."], "caution": "Some of these results are doubtful; see the notes after them.", "values": {"host_band_gap_eV": 1.83, "stable_charges": [2, 0], "further_charges_may_be_stable": true, "transition_levels": [{"charges": "+2/0", "above_valence_band_eV": 1.25, "below_conduction_band_eV": 0.59}]}, "structure": {"cell": {"a": 11.472, "b": 3.841, "c": 11.215}, "sites": [["Sb", "4c", 0.029, 0.25, 0.1734], ["Sb", "4c", 0.3525, 0.25, 0.9652], ["S", "4c", 0.0496, 0.25, 0.6224], ["S", "4c", 0.2048, 0.25, 0.3092], ["S", "4c", 0.376, 0.25, 0.5607]], "relaxed_in": "r²SCAN+rVV10", "starting_structure": "a measured one from the Crystallography Open Database"}, "ground_state": {"method": "r²SCAN+rVV10", "program": "our DFT code", "energy_above_hull_meV_per_atom": 0, "magnetic_order": "none"}, "notes_on_the_results": {"notes": ["Charges from +2 to 0 were calculated, in a supercell of 60 atoms whose images lie 11.2 Å apart. There, at one mean-value k-point, away from Γ, VASP relaxed 28 defect structures with PBEsol, and then, with r²SCAN+rVV10, the best at each charge that the defect held. A relaxation stops, often at its first step in the second functional, once it is predicted to gain under 4 meV more in the first or 8 meV in the second, and that gain is counted. One that runs out of steps may have up to 50 meV left. The size correction (after Kumagai and Oba) uses a static permittivity of 11 to 124 by axis. Each of three sites of S had its own search through the charges. The numbers here are for the site S2, on which the defect costs least in r²SCAN+rVV10, to within 0.1 eV, in mid-gap.", "VASP then relaxed the perfect cell and four of the defect's structures in HSE06, on the same lattice but without dispersion forces. The perfect cell's atoms moved by up to 0.04 Å, which gained 0.26 eV, and the defect's structures were given the same moves beforehand. The valence-band top is the perfect cell's highest level, moved by r²SCAN's step from its k-point to the true top. The gap of 1.83 eV is HSE06's by our DFT code on r²SCAN's structure, plus the 0.01 eV by which relaxing widened it at the cell's k-point. These values leave out spin–orbit coupling, which narrows the ground state's gap by 0.05 eV.", "With r²SCAN+rVV10, VASP also relaxed the states that are stable or nearly so in a larger supercell, of 120 atoms whose images lie 16.0 Å apart, and corrected them likewise. That changed their energies by 0.00 eV at +2, −0.06 eV at +1 and +0.02 eV at 0. HSE06 wasn't run in that cell, and its energies at those charges are given the same changes.", "As the Fermi level rises through the gap, the defect's charge seems to go from +2 to 0. (+2/0) lies 1.25 eV above the valence-band top and 0.59 eV below the conduction-band bottom. It takes more than one electron at once (negative U), and there the charge +1 lies 0.23 eV higher.", "Counting from the valence-band top, the study from r²SCAN+rVV10's energies, in HSE06's gap of 1.82 eV on r²SCAN's structure, has (+2/0) at 1.15 eV.", "At a charge of +2, its 3 nearest Sb (at first 2.49 to 2.66 Å away) move by 0.2 to 0.7 Å outwards. At a charge of 0, its 3 nearest Sb (at first 2.49 to 2.66 Å away) move by up to 0.3 Å outwards and 0.6 Å inwards.", "The defect's own relaxation in HSE06 gained 0.03 eV at +2, 0.24 eV at +1 and 0.03 eV at 0.", "The following capture's numbers are only for information, and aren't settled, since one of its two states isn't counted as stable. At a charge of 0 the defect can capture a hole from the valence-band top, which frees 1.02 eV. The atoms then move, by 12.7 amu^½ Å in mass-weighted distance, and give 0.78 eV to phonons, so the emission peaks at 0.24 eV. Of that relaxation, 0.10 eV is the correction for the cell's size, mostly for the ions' polarisation beyond it. The motion and its forces are only those within the cell. By the forces that set off that motion, the phonons' mean energy is 10 meV, and so the Huang–Rhys factor is 77. That makes the band 0.21 eV wide at half its height in the cold, and 0.47 eV at 300 K. The two states' parabolas cross 0.02 eV up, which is the classical barrier to capture without light. Any error in HSE06's gap passes into these energies. This capture is at the level (+1/0), 1.02 eV above the valence-band top and 0.81 eV below the conduction-band bottom. That isn't among the levels above, since the state at a charge of +1 misses being stable by 0.23 eV where it comes nearest. In that state, with one unpaired electron and 66% of the atoms' spin on one Sb, its 3 nearest Sb (at first 2.49 to 2.66 Å away) move by up to 0.6 Å outwards and 0.3 Å inwards.", "No run was made at a negative charge, since the search stops where PBEsol shows no level of the defect's own for more electrons, so such a state isn't ruled out.", "The levels on the other sites are only for information, and are from r²SCAN+rVV10's energies in the first supercell, counted from HSE06's valence-band top. On S3 it costs 0.07 eV more in mid-gap, and has (+2/0) at 1.17 eV; (0/−2) at 1.18 eV. On S1 it costs 0.42 eV more in mid-gap, and has (+2/0) at 0.86 eV. Another site is within 0.1 eV of the cheapest somewhere in the gap, and its donor and acceptor levels may differ from the reported site's by over 0.25 eV, so the real crystal may have both sites' levels.", "The study in r²SCAN has these doubts, which the hybrid hasn't tested. With the Fermi level at the conduction-band bottom, Sb on S's site and a distant vacancy of Sb together cost 2.6 eV less, so there this vacancy may turn into such a pair. A separate search, for the crystal's doping limits, found this defect lower in the first supercell, with a formation energy at the valence-band top of 2.63 eV at a charge of −1 and 3.67 eV at −2, though perhaps on another site. So a stable charge or a level may be missing or wrong here.", "The remaining notes are on the crystal's structure and ground state.", "Only estimates put some other structures of this formula higher, so one may still be lower. They rest partly on a stored DFT result in ABINIT's r²SCAN, shifted by a fit to the scale of our DFT code's r²SCAN+rVV10, and partly on a structure that a learned potential relaxed, and DFT didn't."]}, "run_times": {"this_property": ["Our DFT code, r²SCAN single point, 2 runs (20 atoms): 10 s (20 k-points) and 14 s (90 k-points) on 4 vCPUs.", "Our DFT code, r²SCAN single point with band energies, 6 runs (20 atoms): from 13 s (48 k-points, bands at 4 k-points) to 35 s (20 k-points, bands at 16 k-points) on 4 vCPUs, summing to 2.1 min.", "Our DFT code, HSE06 single point with band energies (20 atoms, 32 k-points, bands at 2 k-points): 1.9 min on 32 vCPUs (AMD EPYC).", "Our DFT code, r²SCAN DFPT Γ-point phonons, permittivity and Born charges with their ground state (20 atoms, 32 k-points, further k-points of its own for the field's response): 2.3 min on 16 vCPUs (AMD EPYC).", "Our DFT code, r²SCAN DFPT Γ-point phonons with their ground state (20 atoms, 126 k-points): 2.0 min on 16 vCPUs (AMD EPYC).", "pydefect, finite-size charge corrections, 40 runs: 2 to 6 s each on 4 vCPUs, summing to 1.8 min.", "Its runs, timed or not, include those on the perfect crystal, and the semilocal search for the defect's structures."]}}